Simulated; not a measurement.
{"formula": "Fe6ZnInN2", "space_group": "R-3m", "property": "electric field gradients and quadrupole couplings", "method": {"name": "r²SCAN", "program": "dft", "known_error": "In our tests on 74 crystals, none a known magnet or with a U, 83 quadrupole couplings lay typically 10% from the measured ones, but small ones can be far off, and in four salts with nearly degenerate d orbitals Fe's Mössbauer splittings were mostly 1.6 to 3 times too large."}, "notes": ["The gradients are for atoms at rest. Vzz is the tensor's principal value of largest size. A coupling is the size of eQVzz/h, for the isotope's tabulated quadrupole moment Q (Stone, IAEA, INDC(NDS)-0833, 2021). A site's number counts its element's sites in the structure's order.", "Spin–orbit coupling is left out, which can move the gradients at and beside In. In our tests it moved some heavy elements' by next to nothing, and Bi's in Bi₂Se₃ by over half.", "The gradients are those of the magnetic state, whose order, uneven filling of the orbitals or slight distortion can give a site a gradient or an asymmetry that the structure's symmetry forbids. Where it makes a site's atoms differ, the largest is given. An NQR line leaves out the hyperfine field of that order, which would split it.", "The remaining notes are on the crystal's structure and ground state.", "r²SCAN can give a metal moments that are too large, or that the real one lacks, and can choose the wrong order."], "caution": "Some of these results are doubtful; see the notes after them.", "values": {"sites": {"Fe1": {"Vzz_1e21_V_per_m2": -3.5, "asymmetry": 0.38}, "Fe2": {"Vzz_1e21_V_per_m2": -2.8, "asymmetry": 0.91}, "Zn": {"Vzz_1e21_V_per_m2": 0.09, "asymmetry": 0.0, "isotope": "67Zn", "quadrupole_coupling_size_MHz": 0.278, "highest_NQR_line_MHz": 0.083}, "In": {"Vzz_1e21_V_per_m2": 1.44, "asymmetry": 0.0, "Vzz_axis": "along c", "isotope": "115In", "quadrupole_coupling_size_MHz": 26.8, "highest_NQR_line_MHz": 4.47}, "N": {"Vzz_1e21_V_per_m2": 0.94, "asymmetry": 0.0, "isotope": "14N", "quadrupole_coupling_size_MHz": 0.462, "highest_NQR_line_MHz": 0.347}}}, "structure": {"cell": {"a": 5.387, "c": 13.877}, "sites": [["Fe", "9d", 0.5, 0, 0.5], ["Fe", "9e", 0.5, 0, 0], ["Zn", "3a", 0, 0, 0], ["In", "3b", 0, 0, 0.5], ["N", "6c", 0, 0, 0.2502]], "relaxed_in": "r²SCAN", "starting_structure": "a calculated one, made by putting other elements into a structure from the Materials Project or the Crystallography Open Database and relaxing it with the learned potential PET-OMat"}, "ground_state": {"method": "r²SCAN", "program": "dft", "energy_above_hull_meV_per_atom": 65, "magnetic_order": "ferrimagnetic"}, "notes_on_the_results": {"notes": ["By Löwdin's projections, In's p orbital along the axis of Vzz holds 1.00 electrons, and the two across it 0.98 each on average. These counts move charge from anions to cations, so they compare only between sites with like neighbours, and to about 0.03 electron. In our tests an imbalance of under 0.2 electron followed the gradient poorly.", "At Fe1, Fe2, Zn and N, a coarser mesh of k-points may change the gradient by up to a quarter, or by 0.04 × 10²¹ V/m² where it is small.", "Where the asymmetry is near 1, Vzz's sign and axis say little.", "The remaining notes are on the crystal's structure and ground state.", "The crystal's relaxation began in space group Fm-3m with 10 atoms in the primitive cell, and didn't keep that symmetry.", "Against the structure on which the magnetic orders were first compared, the lowest one's relaxation strains the crystal by up to 4.1%."]}, "run_times": {"this_property": ["r²SCAN single point with electric field gradients, 2 runs (10 atoms, spin-polarised): 30 s (12×12×12 k-mesh) and 48 s (15×15×15 k-mesh) on 16 vCPUs (AMD EPYC).", "r²SCAN single point (10 atoms, 9×9×9 k-mesh, spin-polarised): 28 s on 16 vCPUs (AMD EPYC).", "Together these used 28 vCPU-minutes."]}}